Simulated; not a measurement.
{"formula": "Ta3Sb(PO4)6", "space_group": "R3", "property": "spin–orbit splittings at the band edges", "method": {"name": "r²SCAN with spin–orbit coupling", "program": "dft", "known_error": "In our tests on 11 semiconductors with no atom heavier than tellurium, r²SCAN's split-off energies were typically 5% under the measured ones (in Carrier and Wei, arXiv:cond-mat/0403409), while its gaps are usually too narrow, and its spin splittings have had only one test against measurement (Sakano et al., arXiv:1205.3005)."}, "notes": ["The bands, and so the gap, were made self-consistent with spin–orbit coupling, with no atom moved.", "Coordinates of k are in the reciprocal axes of the conventional cell.", "The remaining notes are on the crystal's structure and ground state.", "The gap in r²SCAN is typically 20 to 30% too narrow, by our tests."], "structure": {"cell": {"a": 8.726, "c": 22.379}, "sites": [["Ta", "3a", 0, 0, 0], ["Ta", "3a", 0, 0, 0.2175], ["Ta", "3a", 0, 0, 0.4986], ["Sb", "3a", 0, 0, 0.7191], ["P", "9b", 0.0006, 0.7153, 0.6074], ["P", "9b", 0.0235, 0.2802, 0.1077], ["O", "9b", 0.0204, 0.8249, 0.5507], ["O", "9b", 0.0458, 0.1951, 0.1646], ["O", "9b", 0.0753, 0.2074, 0.0529], ["O", "9b", 0.075, 0.494, 0.4365], ["O", "9b", 0.1501, 0.6848, 0.9294], ["O", "9b", 0.164, 0.4785, 0.1138], ["O", "9b", 0.1738, 0.7316, 0.3259], ["O", "9b", 0.1825, 0.729, 0.619]], "relaxed_in": "r²SCAN", "starting_structure": "a calculated one from the Materials Project"}, "values": {"r²SCAN_gap_without_the_coupling_eV": 2.71, "r²SCAN_gap_with_the_coupling_eV": 2.63, "valence_top_at": "zone-boundary point k = (0, 0, 1.5)", "conduction_bottom_at": "zone-boundary point k = (0, 0, 1.5)", "valence_spin_splitting_meV": 0, "valence_spin_splitting_coefficient_α_eV_Å": "under 0.05", "conduction_spin_splitting_meV": 0, "conduction_spin_splitting_coefficient_α_eV_Å": 0.05}, "ground_state": {"method": "r²SCAN", "program": "dft", "energy_above_hull_meV_per_atom": 0, "magnetic_order": "none"}, "notes_on_the_results": {"notes": ["Without the coupling, neither edge is a threefold level that lies clear of the other bands, so no split-off energy is given.", "Spins at the valence edge: the band's two branches lie within 1 meV of each other. Near the zone-boundary point k = (0, 0, 1.5) they have no splitting that is linear in k, or one with a coefficient under 0.05 eV Å. The fit gives about 0.005, which is too small to be resolved here.", "Spins at the conduction edge: the band's two branches lie within 1 meV of each other. Near the zone-boundary point k = (0, 0, 1.5) they part by 2αk, with a linear coefficient α of 0.05 eV Å across [0 0 1] and under 0.05 along it. The spins mix Rashba's pattern with a radial one. Their component along any one axis makes up at most 46% of their squared length, with each direction of k weighted by its splitting squared. Rashba's pattern makes up 65% of the spins' squared length, with the same weights."]}, "run_times": {"this_property": ["r²SCAN+SOC single point with band energies (34 atoms, 25 k-points, with a search for the band edges over many further k-points): 2.1 min on 16 vCPUs (AMD EPYC)."]}}